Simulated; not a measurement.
{"formula": "NbS2", "space_group": "P6_3mc", "property": "magnetic ground state among collinear orders", "method": {"name": "r²SCAN+rVV10", "program": "dft", "known_error": "On metals with no moment on V to Ni or in an f shell in our tests, it told rightly whether a magnet has a net moment or is an antiferromagnet in 4 of 7, gave moments to 7 of 18 that have no magnetic order, and made weak magnets' moments several times too large. Its competing phases and elements may have used any of our builds. Put on one zero, their energies agreed within 0.13 meV per atom in nine of ten, but about one magnetic run in fifty ended in another state."}, "notes": ["The moments are spins alone, and a site's is that within a sphere whose radius is about 0.4 of its atom's shortest bond.", "A label such as Nb2 counts that element's sites, in the structure's order.", "r²SCAN+rVV10 can give a metal moments that are too large, or that the real one lacks, and can choose the wrong order."], "caution": "Some of these results are doubtful; see the notes after them.", "structure": {"cell": {"a": 3.344, "c": 24.356}, "sites": [["Nb", "2b", "1/3", "2/3", 0], ["Nb", "2b", "1/3", "2/3", 0.2485], ["S", "2a", 0, 0, 0.0638], ["S", "2a", 0, 0, 0.4358], ["S", "2b", "1/3", "2/3", 0.6846], ["S", "2b", "1/3", "2/3", 0.8126]], "relaxed_in": "r²SCAN+rVV10", "starting_structure": "a calculated one from the Alexandria database"}, "values": {"magnetic_order": "ferromagnetic", "kind_of_order_is_decided_in_this_method": false, "net_moment_μB_per_formula_unit": 0.83, "magnetisation_T": 0.16, "site_moments_μB": {"Nb2": 0.45, "Nb1": 0.44}, "spin_polarisation_at_fermi_level_percent": -73, "list_of_orders": [{"order": "parallel spins", "energy_meV_per_magnetic_atom": 0}, {"order": "spins opposed in none of the Nb–Nb pairs at 6.05 Å and all at 6.42 Å", "energy_meV_per_magnetic_atom": 1.9}, {"order": "spins opposed in half of the Nb–Nb pairs at 6.05 Å and half at 6.42 Å", "energy_meV_per_magnetic_atom": 2.5}, {"order": "spins opposed in all of the Nb–Nb pairs at 6.05 Å and none at 6.42 Å", "energy_meV_per_magnetic_atom": 3.5}]}, "ground_state": {"method": "r²SCAN+rVV10", "program": "dft", "energy_above_hull_meV_per_atom": 0}, "notes_on_the_results": {"notes": ["By their coarse meshes of k-points, the list's energies can be several meV off.", "The polarisation is averaged over about 0.1 eV, and is negative since it favours the minority spin.", "The crystal's relaxation moved far from the starting structure.", "The crystal's relaxation began in space group C222_1 with 12 atoms in the primitive cell, and didn't keep that symmetry, though it ended within 0.03 Å of some that it had lacked.", "The magnetic order is undecided, since the lowest states are too close to rank with confidence. One of them has opposed spins and no net moment, and the values are for another.", "This is the lowest state found from 18 collinear starts. The list's distances and energies, per Nb, are from rougher runs with fewer k-points, on the structure to which parallel spins first relaxed. With the two compared states relaxed and with the full k-points, the best other state lies 1.5 meV per Nb higher. The list leaves out further states, from +4.3 up.", "Parallel spins gain 6.9 meV per Nb by a distortion that changes the crystal's symmetry, to which an opposed order led, and the comparison allows for that.", "It isn't a half-metal: the minority spin has a gap of 0.24 eV, but the Fermi level lies 0.10 eV above it."]}}